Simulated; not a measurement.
{"formula": "K2PbPuSe4", "space_group": "P2/m", "property": "effective masses", "method": {"name": "r²SCAN+rVV10 without spin–orbit coupling or phonons, as the bare bands' conductivity masses, averaged over each edge's carriers at 300 K", "program": "The DFT code and BoltzTraP2 26.3.1", "known_error": "We have no test on magnets or on bands as narrow as its electrons', whose masses depend strongly on the functional, and whose real carriers often hop as small polarons."}, "notes": ["A carrier's mass is the harmonic mean over directions.", "The distance to the next band is the least at one k-point, among the states within 0.1 eV of the edge.", "The moments are held in their order, which a real crystal may have lost at 300 K. Another order, even of nearly the same energy, can halve or double a heavy mass.", "Values are capped at 50 mₑ. A heavier mass is only rough, and the interpolation's noise can make it far too light.", "In reality an actinide's 5f bands are much changed by spin–orbit coupling and by correlation, which are left out, so the figures for any edge that is made of them are only a rough guide.", "The remaining notes are on the crystal's structure and ground state.", "A partly filled 5f shell has several states in r²SCAN, and a calculation can end in one that is up to 0.1 eV per atom above the lowest, with another gap and another ranking of the magnetic orders.", "r²SCAN puts the filled 5f levels of plutonium too high and the empty ones too low, so the real gap may be much wider than r²SCAN's.", "The ground state's two gaps alone don't show whether spin–orbit coupling has inverted the bands.", "r²SCAN+rVV10 can choose the wrong magnetic order, or give one to a crystal that really has none."], "caution": "Some of these results are doubtful; see the notes after them.", "values": {"electron_mass_mₑ": 7.6, "electron_masses_by_direction_mₑ": {"along b": 3.0, "along c": 15, "normal to the bc plane": "over 50"}, "electron_density_of_states_mass_mₑ": 5.7, "effective_density_of_conduction_states_at_300_K_per_cm3": 3.4e+20, "distance_to_the_next_conduction_band_of_its_spin_eV": 0.07, "hole_mass_mₑ": 1.1, "hole_masses_by_direction_mₑ": {"at 7° from a": 0.52, "along b": 1.7, "at 7° from the normal to the ab plane": 4.1}, "hole_density_of_states_mass_mₑ": 1.4, "effective_density_of_valence_states_at_300_K_per_cm3": 4.1e+19, "distance_to_the_next_valence_band_of_its_spin_eV": 0.33}, "structure": {"cell": {"a": 7.517, "b": 4.31, "c": 7.866, "beta": 108.04}, "sites": [["K", "1a", 0, 0, 0], ["K", "1e", 0.5, 0.5, 0], ["Pb", "1f", 0, 0.5, 0.5], ["Pu", "1g", 0.5, 0, 0.5], ["Se", "2m", 0.2616, 0, 0.7127], ["Se", "2n", 0.2814, 0.5, 0.2932]], "relaxed_in": "r²SCAN+rVV10", "starting_structure": "a calculated one from the Alexandria database"}, "ground_state": {"method": "r²SCAN+rVV10", "program": "dft", "energy_above_hull_meV_per_atom": 0, "magnetic_order": "antiferromagnetic"}, "notes_on_the_results": {"notes": ["Electrons: 3.04 mₑ along b, 15.3 along c and 610 normal to the bc plane, with a harmonic mean of 7.57. Their density-of-states mass, with all bands and valleys, is 5.73 mₑ. At the edge's own wavevector, the next band of its spin lies 0.09 eV higher. Among the states within 0.1 eV of the edge, that vertical distance falls to about 0.07 eV.", "The gap of these bands, 0.28 eV, is well under HSE06's, 0.70, so their edges may be other states than the real ones, or have other shapes.", "The magnetic cell is twice as large as the crystal's primitive cell. That folds the bands, so the next band can be the same one, brought from another wavevector.", "The remaining notes are on the crystal's structure and ground state.", "The ground state's moments on plutonium are the spins alone, without the orbital moments that spin–orbit coupling brings. The real moments on plutonium, and their order, may be quite different, or they may vanish."]}, "run_times": {"this_property": ["r²SCAN+rVV10 single point with band energies, 5 runs (16 atoms, 80 k-points, spin-polarised): from 2.4 min (bands at 39 k-points) to 6.2 min (bands at 320 k-points) on 16 vCPUs (Intel Xeon), summing to 22 min.", "BoltzTraP2, band interpolation and Boltzmann transport (16 atoms, 12 bands, 513 irreducible k-points): 8 s on 4 vCPUs (AMD EPYC).", "Together these used 5.8 vCPU-hours."]}}